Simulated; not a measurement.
{"series": "the reactions of one O vacancy (at O137, a vacancy of O) in a stack of orthorhombic Hf₀.₅Zr₀.₅O₂(100) on amorphous Al₂O₃, by the reagent", "what_changes": "the reagent", "about": "These values are gathered from the members' own records, and the series may have further members that aren't given here. A pair of members is compared in the methods that have both. The methods disagree on it if two put it in opposite orders, each by more than any stated margin, and it's otherwise too close to tell if one is within that margin. Signs are counted likewise. A percentage is null where the mean size is within the margin. Agreement between methods doesn't show that they're right.", "quantities": [{"quantity": "the barrier from the start, in eV", "methods_and_checks": [{"for": ["H that leaves"], "about": "Plane-wave PAW DFT, with waves that fade out about a cutoff of 510 eV and end at 561, the one k-point (¼, ¼, ¼) and 0.01 eV of Gaussian smearing. A learned potential proposed each route, and r²SCAN and HSE06 each relaxed its ends and its elastic band, unless a member's note says otherwise. The other hybrids are single points on HSE06's path, and the other functionals on r²SCAN's. Each member has its own lowest route, so the partner atoms can differ, as well as what the series changes. A route has a start and an end. Each is this route's own local minimum, with the reactants or the products side by side, and their lowest form can lie well under it. Against 10 measured activation energies of H₂'s reaction with dangling bonds and of the H's loss, with zero-point terms, HSE06 was 0.35 eV off on average (16% of their size). That missed our marks, but beat predicting no change between like cases. The others' mean misses were: HISS 0.36 eV (17%), r²SCAN 0.39 eV (18%). At the Si and Ge of a channel, its barriers counted from H₂ in the gas were on average 0.33 eV too low (21%), and its energies to free an H atom 0.48 eV too high (18%). Some of the measured barriers count from H₂ dissolved in the oxide, which could move that first error by 0.1 eV (6%) either way. Those are all in Si, SiGe, SiC or SiO₂, and no other material's, passivant's or step's energy was checked."}, {"for": ["H₂"], "about": "Plane-wave PAW DFT, with waves that fade out about a cutoff of 510 eV and end at 561, the one k-point (¼, ¼, ¼) and 0.01 eV of Gaussian smearing. A learned potential proposed each route, and r²SCAN and HSE06 each relaxed its ends and its elastic band, unless a member's note says otherwise. The other hybrids are single points on HSE06's path, and the other functionals on r²SCAN's. Each member has its own lowest route, so the partner atoms can differ, as well as what the series changes. A route has a start and an end. Each is this route's own local minimum, with the reactants or the products side by side, and their lowest form can lie well under it. A site alone was relaxed once from the clean stack's structure, with no search for lower forms. Against 10 measured activation energies of H₂'s reaction with dangling bonds and of the H's loss, with zero-point terms, HSE06 was 0.35 eV off on average (16% of their size). That missed our marks, but beat predicting no change between like cases. The others' mean misses were: HISS 0.36 eV (17%), r²SCAN 0.39 eV (18%). At the Si and Ge of a channel, its barriers counted from H₂ in the gas were on average 0.33 eV too low (21%), and its energies to free an H atom 0.48 eV too high (18%). Some of the measured barriers count from H₂ dissolved in the oxide, which could move that first error by 0.1 eV (6%) either way. Those are all in Si, SiGe, SiC or SiO₂, and no other material's, passivant's or step's energy was checked."}], "members": [{"member": "H that leaves", "note": "The step is H in the O vacancy → the vacancy + H on a nearby anion, in a cell of charge +1. In HSE06 and r²SCAN the top still has the end's bonds unstretched. They change between other images, where a top of their own wasn't climbed, and could be higher. In r²SCAN another route's end, with the products placed otherwise, lies 0.32 eV under this one's, so the barrier from there is that much higher.", "HSE06": 3.71, "HISS": 3.91, "r²SCAN": 3.9}, {"member": "H₂", "note": "The step is the O vacancy + H₂ → 2 H on its cations. In r²SCAN the step between the relaxed ends differs from its name, as O274–H287 also forms. In r²SCAN the start reacted as it relaxed, so it was relaxed again with Al180–H286, Zr43–H286 and Hf47–H287 held apart, at about a learned potential's distance. It is no minimum, and energies that count from it depend on that distance. The hybrids' values are single points on r²SCAN's path. In HSE06, HISS, r²SCAN, r²SCAN+rVV10 and RPBE throughout the step a carrier stays in the stack's own bands, or on atoms further from the site, so the reacting atoms have another charge than the cell's, and the energies have no correction.", "HSE06": 0.44, "HISS": 0.52, "r²SCAN": 0.46, "r²SCAN+rVV10": 0.46, "RPBE": 0.47}], "agreement": {"margin": 0.05, "all methods": {"on_each_member's_sign": {"agree": 2, "disagree": 0}, "on_each_pair's_order": {"agree": 1, "disagree": 0}}, "HISS against HSE06": {"on_each_member's_sign": {"agree": 2, "disagree": 0}, "on_each_pair's_order": {"agree": 1, "disagree": 0}, "mean_difference": 0.14, "mean_absolute_difference_as_percent_of_the_mean_size": 6.7, "mean_absolute_difference_in_changes_between_members_as_percent_of_their_mean_size": 3.7}, "r²SCAN against HSE06": {"on_each_member's_sign": {"agree": 2, "disagree": 0}, "on_each_pair's_order": {"agree": 1, "disagree": 0}, "mean_difference": 0.105, "mean_absolute_difference_as_percent_of_the_mean_size": 5.1, "mean_absolute_difference_in_changes_between_members_as_percent_of_their_mean_size": 5.2}}}, {"quantity": "the reverse barrier, in eV", "methods_and_checks": [{"for": ["H that leaves"], "about": "Plane-wave PAW DFT, with waves that fade out about a cutoff of 510 eV and end at 561, the one k-point (¼, ¼, ¼) and 0.01 eV of Gaussian smearing. A learned potential proposed each route, and r²SCAN and HSE06 each relaxed its ends and its elastic band, unless a member's note says otherwise. The other hybrids are single points on HSE06's path, and the other functionals on r²SCAN's. Each member has its own lowest route, so the partner atoms can differ, as well as what the series changes. A route has a start and an end. Each is this route's own local minimum, with the reactants or the products side by side, and their lowest form can lie well under it. Against 10 measured activation energies of H₂'s reaction with dangling bonds and of the H's loss, with zero-point terms, HSE06 was 0.35 eV off on average (16% of their size). That missed our marks, but beat predicting no change between like cases. The others' mean misses were: HISS 0.36 eV (17%), r²SCAN 0.39 eV (18%). At the Si and Ge of a channel, its barriers counted from H₂ in the gas were on average 0.33 eV too low (21%), and its energies to free an H atom 0.48 eV too high (18%). Some of the measured barriers count from H₂ dissolved in the oxide, which could move that first error by 0.1 eV (6%) either way. Those are all in Si, SiGe, SiC or SiO₂, and no other material's, passivant's or step's energy was checked."}, {"for": ["H₂"], "about": "Plane-wave PAW DFT, with waves that fade out about a cutoff of 510 eV and end at 561, the one k-point (¼, ¼, ¼) and 0.01 eV of Gaussian smearing. A learned potential proposed each route, and r²SCAN and HSE06 each relaxed its ends and its elastic band, unless a member's note says otherwise. The other hybrids are single points on HSE06's path, and the other functionals on r²SCAN's. Each member has its own lowest route, so the partner atoms can differ, as well as what the series changes. A route has a start and an end. Each is this route's own local minimum, with the reactants or the products side by side, and their lowest form can lie well under it. A site alone was relaxed once from the clean stack's structure, with no search for lower forms. Against 10 measured activation energies of H₂'s reaction with dangling bonds and of the H's loss, with zero-point terms, HSE06 was 0.35 eV off on average (16% of their size). That missed our marks, but beat predicting no change between like cases. The others' mean misses were: HISS 0.36 eV (17%), r²SCAN 0.39 eV (18%). At the Si and Ge of a channel, its barriers counted from H₂ in the gas were on average 0.33 eV too low (21%), and its energies to free an H atom 0.48 eV too high (18%). Some of the measured barriers count from H₂ dissolved in the oxide, which could move that first error by 0.1 eV (6%) either way. Those are all in Si, SiGe, SiC or SiO₂, and no other material's, passivant's or step's energy was checked."}], "members": [{"member": "H that leaves", "note": "The step is H in the O vacancy → the vacancy + H on a nearby anion, in a cell of charge +1. In HSE06 and r²SCAN the top still has the end's bonds unstretched. They change between other images, where a top of their own wasn't climbed, and could be higher. In r²SCAN another route's end, with the products placed otherwise, lies 0.32 eV under this one's, so the barrier from there is that much higher.", "HSE06": 0.56, "HISS": 0.57, "r²SCAN": 0.58}, {"member": "H₂", "note": "The step is the O vacancy + H₂ → 2 H on its cations. In r²SCAN the step between the relaxed ends differs from its name, as O274–H287 also forms. In r²SCAN the start reacted as it relaxed, so it was relaxed again with Al180–H286, Zr43–H286 and Hf47–H287 held apart, at about a learned potential's distance. It is no minimum, and energies that count from it depend on that distance. The hybrids' values are single points on r²SCAN's path. In HSE06, HISS, r²SCAN, r²SCAN+rVV10 and RPBE throughout the step a carrier stays in the stack's own bands, or on atoms further from the site, so the reacting atoms have another charge than the cell's, and the energies have no correction.", "HSE06": 0.66, "HISS": 0.7, "r²SCAN": 0.57, "r²SCAN+rVV10": 0.56, "RPBE": 0.6}], "agreement": {"margin": 0.05, "all methods": {"on_each_member's_sign": {"agree": 2, "disagree": 0}, "on_each_pair's_order": {"agree": 0, "disagree": 0, "too_close_to_tell": 1}}, "HISS against HSE06": {"on_each_member's_sign": {"agree": 2, "disagree": 0}, "on_each_pair's_order": {"agree": 1, "disagree": 0}, "mean_difference": 0.025, "mean_absolute_difference_as_percent_of_the_mean_size": 4.1, "mean_absolute_difference_in_changes_between_members_as_percent_of_their_mean_size": 30.0}, "r²SCAN against HSE06": {"on_each_member's_sign": {"agree": 2, "disagree": 0}, "on_each_pair's_order": {"agree": 0, "disagree": 0, "too_close_to_tell": 1}, "mean_difference": -0.035, "mean_absolute_difference_as_percent_of_the_mean_size": 9.0, "mean_absolute_difference_in_changes_between_members_as_percent_of_their_mean_size": 110.0}}}, {"quantity": "the reaction energy, in eV", "methods_and_checks": [{"for": ["H that leaves"], "about": "Plane-wave PAW DFT, with waves that fade out about a cutoff of 510 eV and end at 561, the one k-point (¼, ¼, ¼) and 0.01 eV of Gaussian smearing. A learned potential proposed each route, and r²SCAN and HSE06 each relaxed its ends and its elastic band, unless a member's note says otherwise. The other hybrids are single points on HSE06's path, and the other functionals on r²SCAN's. Each member has its own lowest route, so the partner atoms can differ, as well as what the series changes. A route has a start and an end. Each is this route's own local minimum, with the reactants or the products side by side, and their lowest form can lie well under it. Against 10 measured activation energies of H₂'s reaction with dangling bonds and of the H's loss, with zero-point terms, HSE06 was 0.35 eV off on average (16% of their size). That missed our marks, but beat predicting no change between like cases. The others' mean misses were: HISS 0.36 eV (17%), r²SCAN 0.39 eV (18%). At the Si and Ge of a channel, its barriers counted from H₂ in the gas were on average 0.33 eV too low (21%), and its energies to free an H atom 0.48 eV too high (18%). Some of the measured barriers count from H₂ dissolved in the oxide, which could move that first error by 0.1 eV (6%) either way. Those are all in Si, SiGe, SiC or SiO₂, and no other material's, passivant's or step's energy was checked."}, {"for": ["H₂"], "about": "Plane-wave PAW DFT, with waves that fade out about a cutoff of 510 eV and end at 561, the one k-point (¼, ¼, ¼) and 0.01 eV of Gaussian smearing. A learned potential proposed each route, and r²SCAN and HSE06 each relaxed its ends and its elastic band, unless a member's note says otherwise. The other hybrids are single points on HSE06's path, and the other functionals on r²SCAN's. Each member has its own lowest route, so the partner atoms can differ, as well as what the series changes. A route has a start and an end. Each is this route's own local minimum, with the reactants or the products side by side, and their lowest form can lie well under it. A site alone was relaxed once from the clean stack's structure, with no search for lower forms. Against 10 measured activation energies of H₂'s reaction with dangling bonds and of the H's loss, with zero-point terms, HSE06 was 0.35 eV off on average (16% of their size). That missed our marks, but beat predicting no change between like cases. The others' mean misses were: HISS 0.36 eV (17%), r²SCAN 0.39 eV (18%). At the Si and Ge of a channel, its barriers counted from H₂ in the gas were on average 0.33 eV too low (21%), and its energies to free an H atom 0.48 eV too high (18%). Some of the measured barriers count from H₂ dissolved in the oxide, which could move that first error by 0.1 eV (6%) either way. Those are all in Si, SiGe, SiC or SiO₂, and no other material's, passivant's or step's energy was checked."}], "members": [{"member": "H that leaves", "note": "The step is H in the O vacancy → the vacancy + H on a nearby anion, in a cell of charge +1. In HSE06 and r²SCAN the top still has the end's bonds unstretched. They change between other images, where a top of their own wasn't climbed, and could be higher. In r²SCAN another route's end, with the products placed otherwise, lies 0.32 eV under this one's, so the barrier from there is that much higher.", "HSE06": 3.16, "HISS": 3.34, "r²SCAN": 3.32}, {"member": "H₂", "note": "The step is the O vacancy + H₂ → 2 H on its cations. In r²SCAN the step between the relaxed ends differs from its name, as O274–H287 also forms. In r²SCAN the start reacted as it relaxed, so it was relaxed again with Al180–H286, Zr43–H286 and Hf47–H287 held apart, at about a learned potential's distance. It is no minimum, and energies that count from it depend on that distance. The hybrids' values are single points on r²SCAN's path. In HSE06, HISS, r²SCAN, r²SCAN+rVV10 and RPBE throughout the step a carrier stays in the stack's own bands, or on atoms further from the site, so the reacting atoms have another charge than the cell's, and the energies have no correction.", "HSE06": -0.22, "HISS": -0.18, "r²SCAN": -0.11, "r²SCAN+rVV10": -0.1, "RPBE": -0.13}], "agreement": {"margin": 0.05, "all methods": {"on_each_member's_sign": {"agree": 2, "disagree": 0}, "on_each_pair's_order": {"agree": 1, "disagree": 0}}, "HISS against HSE06": {"on_each_member's_sign": {"agree": 2, "disagree": 0}, "on_each_pair's_order": {"agree": 1, "disagree": 0}, "mean_difference": 0.11, "mean_absolute_difference_as_percent_of_the_mean_size": 6.5, "mean_absolute_difference_in_changes_between_members_as_percent_of_their_mean_size": 4.1}, "r²SCAN against HSE06": {"on_each_member's_sign": {"agree": 2, "disagree": 0}, "on_each_pair's_order": {"agree": 1, "disagree": 0}, "mean_difference": 0.135, "mean_absolute_difference_as_percent_of_the_mean_size": 8.0, "mean_absolute_difference_in_changes_between_members_as_percent_of_their_mean_size": 1.5}}}]}